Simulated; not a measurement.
{"fragment": "CH3CH2I", "formula": "C2H5I", "face": "Pt(111)", "about": "Part of a network of reactions for the thermal atomic layer deposition of Pt on itself. The slab was cut from the crystal at rev-vdW-DF2's lattice (a = 3.954 Å), and is 6.8 Å thick, with its lowest 50% of atoms held. In rev-vdW-DF2's tests of this slab with Cl, CO and an adatom, a finer k-mesh than the energies' moved an energy of adsorption by up to 0.02 eV (1.5%), a wider cell (where the site was the same) by 0.03 eV (1.7%), and more held layers by 0.04 eV (2.7%), where the percentages are of those energies' mean size.", "method": "Plane-wave PAW DFT. rev-vdW-DF2 made the structures and vibrations, from starts that learned potentials proposed, and r²SCAN+rVV10, optB88-vdW and RPBE are single points on those structures. optB88-vdW is close kin to rev-vdW-DF2, so their agreement shows little, and RPBE has no dispersion, so it binds large fragments too weakly. A star marks what is adsorbed. Each fragment is alone in its cell on a clean face, where a film that grows is crowded and rough. Energies are electronic, with no zero-point energy unless they say so. The slab is Pt76, with its lowest 38 atoms held, in a cell of 1.29 nm² by 25 Å, with a dipole correction. Its k-mesh is 2×2 shifted for structures and 3×3 shifted for energies, which are extrapolated from a Gaussian smearing of 0.2 eV. Each energy had a search for lower electronic states. rev-vdW-DF2's also tested for a magnet, and the other methods have spin only where it found one. Free molecules and solids were relaxed in rev-vdW-DF2 too, in cells and meshes of their own, and each method has one cutoff for them and the slab. Atoms count as bonded within 1.22 times the sum of their covalent radii plus 0.1 Å, and hollows of different stacking aren't told apart. Wavenumbers are with the slab held still, so by the reduced mass the stretch of a bond to one of its atoms is too low, by up to about half where that atom is much the lighter.", "search": "The learned potential PET-MAD relaxed 112 starts, which were made by docking it at random sites. It then tried 64 changes to the lowest. Another learned potential relaxed 144 more starts. DFT relaxed 5 of the proposed structures.", "known_errors": ["Against 9 binding energies of H, O and small molecules on Ru, Rh and Ir, derived from measurements, the mean absolute error was 0.33 eV (29% of the mean size) in rev-vdW-DF2, 0.49 (43%) in r²SCAN+rVV10, 0.33 (29%) in optB88-vdW and 0.29 (25%) in RPBE. In rev-vdW-DF2, all of them were too strong. RPBE's error is mostly that of NH₃ and two alkanes, which it binds too weakly or not at all. In rev-vdW-DF2, 7 differences between them of over 0.2 eV (0.61 on average) were 25% off, and 100% had the right sign. So rev-vdW-DF2 missed our pass mark (0.2 eV and 25%, with differences under 50% off and 85% right in sign). Trends between faces are barely tested. No measured case had a halogen, a precursor or a large ligand, or was on Mo or a compound.", "A random 75 early fragments were searched again, about three times as hard and from another seed. In rev-vdW-DF2 that found a state over 0.1 eV lower (3% of a mean formation energy) in 6 of them, by at most 0.8 eV. The larger ones among them had had about 50 to 65 starts on PET-MAD, where later ones have 112."], "adsorption_energy_eV": {"reaction": "CH3CH2I(g) → CH3CH2I*", "rev-vdW-DF2": -1.21, "r²SCAN+rVV10": -1.47, "optB88-vdW": -1.19, "RPBE": -0.16, "range": "1.31 eV, 130% of their mean size (0.28 eV without RPBE)", "signs": "agree"}, "formation_energy_eV": {"reaction": "2 CH4(g) + HI(g) → CH3CH2I* + 2 H2(g)", "rev-vdW-DF2": 0.02, "r²SCAN+rVV10": -0.09, "optB88-vdW": 0.01, "RPBE": 1.31, "range": "1.40 eV, 392% of their mean size (0.11 eV without RPBE)", "signs": "differ, but only by RPBE's"}, "desorption": {"about": "Whole, by detailed balance with an ideal gas, assuming that every collision sticks with no barrier, on 15 sites a nm². It may react sooner. The adsorbate's atoms vibrate harmonically on a rigid slab, with imaginary modes and those under 50 cm⁻¹ raised to that, which understates the entropy of what is loosely bound.", "°C": [200, 300, 400], "rev-vdW-DF2_zero_point_change_on_adsorbing_eV": -0.01, "free_energy_of_adsorption_at_10_Pa_eV": {"rev-vdW-DF2": [0.01, 0.25, 0.49], "r²SCAN+rVV10": [-0.26, -0.01, 0.23], "optB88-vdW": [0.03, 0.27, 0.51]}, "log10_rate_constant_per_s": {"rev-vdW-DF2": [3.9, 6.0, 7.4], "r²SCAN+rVV10": [1.1, 3.7, 5.5], "optB88-vdW": [4.1, 6.2, 7.6], "range": [3.0, 2.5, 2.1]}, "unbound_at_this_structure_or_too_weakly_bound_for_a_rate_in": ["RPBE"]}, "in_rev-vdW-DF2": {"bonded": "I to 3 Pt", "bonds_to_the_slab_Å": {"I8–Pt(s)": [2.7, 2.73, 3.05]}, "own_bonds_Å": {"C1–H2": 1.1, "C1–H3": 1.1, "C1–H4": 1.1, "C1–C5": 1.5, "C5–H6": 1.1, "C5–H7": 1.1, "C5–I8": 2.26}, "bader_charge_e": 0.42, "bader_charges_e": {"C1": 0.03, "H2": 0.04, "H3": 0.01, "H4": 0.03, "C5": -0.14, "H6": 0.07, "H7": 0.04, "I8": 0.34}, "work_function_eV": {"clean": 5.95, "with_it": 4.87}, "d_band_centre_of_the_bonded_atoms_when_clean_eV": -2.18, "largest_move_of_a_slab_atom_Å": 0.11, "wavenumbers_cm-1": "36 41 58 79 99 118 223 243 391 706 910 924 1028 1134 1196 1353 1397 1417 1426 2902 2950 2962 3009 3041", "poses_and_their_eV_above_it_on_the_structures_mesh": [["I to 3 Pt", 0.0], ["I to 1 Pt", 0.01], ["I to 1 Pt", 0.02], ["I to 3 Pt", 0.04]], "structure_Å": "C1 0.00 0.00 3.60; H2 0.56 -0.15 2.66; H3 0.17 -0.86 4.26; H4 0.42 0.90 4.09; C5 -1.46 0.24 3.33; H6 -1.67 1.06 2.62; H7 -2.09 0.32 4.23; I8 -2.39 -1.52 2.27; Pt(s) -3.22 -3.37 -0.01; Pt(s) -3.57 -0.46 0.05; Pt(s) -0.87 -1.63 0.05"}, "run_times": ["a search for a fragment's poses with the learned potential PET-MAD (84 atoms): 517 s on 16 vCPUs (AMD EPYC).", "relaxations with a learned potential, and not DFT (84 atoms): 27 s on one shared H100.", "rev-vdW-DF2 relaxation of a slab, 6 runs (76 to 84 atoms): 85 to 850 s each on 16 vCPUs (AMD EPYC, Intel Xeon).", "rev-vdW-DF2 single point on a slab, with a search for lower electronic states, 4 runs (76 to 84 atoms): 26 to 1,032 s each on 16 vCPUs (AMD EPYC, Intel Xeon).", "r²SCAN+rVV10 single point on a slab, with a search for lower electronic states, 2 runs (76 to 84 atoms): 201 to 348 s each on 16 vCPUs (AMD EPYC).", "optB88-vdW single point on a slab, with a search for lower electronic states, 2 runs (76 to 84 atoms): 106 to 131 s each on 16 vCPUs (AMD EPYC).", "RPBE single point on a slab, with a search for lower electronic states, 2 runs (76 to 84 atoms): 88 to 134 s each on 16 vCPUs (Intel Xeon).", "rev-vdW-DF2 force constants of an adsorbate by finite differences in the DFT code, 2 runs (84 atoms): 548 to 1,753 s each on 16 vCPUs (AMD EPYC, Intel Xeon)."]}